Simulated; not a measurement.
{"formula": "ZnAl2Se4", "space_group": "I-4", "property": "point defect", "of": {"defect": "Li on Zn's site"}, "method": {"name": "DD-RSH-CAM supercell at one k-point, with the atoms held where r²SCAN left them after a search in PBEsol, and corrected for its size", "program": "VASP 6.6.1, with our DFT code for the band gap and the permittivities, and pydefect 0.10.1 for the correction", "known_error": "Four deep acceptors' levels were 0.4 to 1.2 eV deeper than measured."}, "notes": ["Charges from +1 to −1 were calculated, in a supercell of 56 atoms whose images lie 11.1 Å apart. There, at one mean-value k-point, away from Γ, VASP relaxed eight defect structures with PBEsol, and then, with r²SCAN, the best at each charge that the defect held. A relaxation stops, often at its first step in the second functional, once it is predicted to gain under 4 meV more in the first or 8 meV in the second, and that gain is counted. One that runs out of steps may have up to 50 meV left. The size correction (after Kumagai and Oba) uses a static permittivity of 8.3 to 8.4 by axis.", "Only the nearest neighbours are listed, so longer bonds may be left out.", "The remaining notes are on the crystal's structure and ground state.", "The gap in r²SCAN is typically 20 to 30% too narrow, by our tests."], "caution": "The crystal's structure or ground state is in some doubt; see the notes after the results.", "values": {"host_band_gap_eV": 3.91, "stable_charges": [0, -1], "further_charges_may_be_stable": true, "transition_levels": [{"charges": "0/-1", "above_valence_band_eV": 0.7, "below_conduction_band_eV": 3.21}]}, "structure": {"cell": {"a": 5.571, "c": 10.909}, "sites": [["Zn", "2a", 0, 0, 0], ["Al", "2b", 0, 0, 0.5], ["Al", "2c", 0, 0.5, 0.25], ["Se", "8g", 0.2385, 0.2511, 0.6313]], "relaxed_in": "r²SCAN", "starting_structure": "a measured one from the Crystallography Open Database"}, "ground_state": {"method": "r²SCAN", "program": "our DFT code", "energy_above_hull_meV_per_atom": 0, "magnetic_order": "none"}, "notes_on_the_results": {"notes": ["VASP then ran DD-RSH-CAM on two of the defect's structures and on the perfect cell, with the atoms held. Those are the states that were stable in r²SCAN or might become so, and the hybrid hasn't tested any other charge. The valence-band top is the perfect cell's highest level, moved by r²SCAN's step from its k-point to the true top, and the gap of 3.9 eV is DD-RSH-CAM's by our DFT code. DD-RSH-CAM's share of exact exchange falls from 100% at short range to 18% at long range, which is the inverse of the crystal's electronic permittivity, and is half way between at 0.4 Å.", "As the Fermi level rises through the gap, the defect's charge goes from 0 to −1. (0/−1) lies 0.70 eV above the valence-band top and 3.21 eV below the conduction-band bottom. No positive state was found to be stable in the gap (but no starting structure put a second hole into the first one's distortion).", "Counting from the valence-band top, the study from r²SCAN's energies, in HSE06's gap of 3.3 eV, has (0/−1) at 0.76 eV. That puts (0/−1) 2.54 eV below HSE06's conduction-band bottom. That study's energy at a charge of 0 isn't plain r²SCAN's, whose self-interaction tends to spread a carrier. The trapped hole's energy is taken from its orbital, as calculated in the same structure without that carrier.", "At a charge of −1, it has 4 Se at 2.52 Å, where Zn had 4 Se at 2.47 Å. At a charge of 0, with one unpaired electron and 79% of the atoms' spin on two Se, it has 4 Se at 2.47 to 2.59 Å, where Zn had 4 Se at 2.47 Å.", "With self-interaction taken out, the study in r²SCAN traps a hole 0.76 eV from the valence-band top, at a charge of 0. Methods can differ by half an eV or more on such a carrier, even on one structure.", "The remaining notes are on the crystal's structure and ground state.", "Only estimates put some other structures of this formula higher, so one may still be lower. They rest partly on a stored DFT result in our DFT code's r²SCAN+rVV10, shifted by a fit to the scale of our DFT code's r²SCAN, and partly on a structure that a learned potential relaxed, and DFT didn't."]}, "run_times": {"this_property": ["Our DFT code, r²SCAN DFPT permittivity and Born charges with their ground state (7 atoms, 5×5×5 k-mesh, further k-points of its own for the field's response): 19 s on 16 vCPUs (AMD EPYC).", "Our DFT code, RPA@r²SCAN dielectric matrix at one q-point with its ground state (7 atoms, 4 k-points, 706 empty bands, 150 eV screening cutoff): 9 s on 16 vCPUs (AMD EPYC).", "Our DFT code, DD-RSH-CAM single point (7 atoms, 4×4×4 k-mesh): 47 s on 16 vCPUs (Intel Xeon Platinum 8124M).", "Our DFT code, DD-RSH-CAM's screened stand-in single point with band energies (7 atoms, 4×4×4 k-mesh, bands at 2 k-points): 31 s on 16 vCPUs (AMD EPYC).", "Our DFT code, r²SCAN single point (7 atoms, 4×4×4 k-mesh): 7 s on 4 vCPUs (Intel Xeon 6975P-C).", "Our DFT code, HSE06 single point with band energies (7 atoms, 4×4×4 k-mesh, bands at 2 k-points): 39 s on 16 vCPUs (Intel Xeon).", "Our DFT code, r²SCAN single point with band energies (7 atoms, 128 k-points, bands at 4 k-points): 8 s on 4 vCPUs (Intel Xeon 6975P-C).", "Our DFT code, r²SCAN DFPT Γ-point phonons, permittivity and Born charges with their ground state (7 atoms, 5×5×5 k-mesh, further k-points of its own for the field's response): 28 s on 16 vCPUs (AMD EPYC).", "pydefect, finite-size charge corrections, 12 runs: 2 to 4 s each on 4 vCPUs (AMD EPYC), summing to 32 s.", "Its runs, timed or not, include those on the perfect crystal, and the semilocal search for the defect's structures."]}}